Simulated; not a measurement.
{"formula": "Li2FeP2O7", "space_group": "C2/c", "property": "band gap", "method": {"name": "HSE06, without phonons or spin–orbit coupling", "program": "dft", "known_error": "In our tests on 44 magnetic insulators of 3d metals, HSE06 missed the measured gap, mostly an edge of absorption, by 0.7 eV on average, and was usually too wide."}, "notes": ["Excitations within a partly filled d shell can absorb light far below this gap.", "Coordinates of k are in the reciprocal axes of the conventional cell.", "The remaining notes are on the crystal's structure and ground state.", "r²SCAN+U can choose the wrong magnetic order, or give one to a crystal that really has none."], "caution": "The crystal's structure or ground state is in some doubt; see the notes after the results.", "values": {"band_gap_eV": 4.31, "gap_type": "direct", "valence_top_at": "zone-boundary point k = (0.5, 0.5, −0.5)", "conduction_bottom_at": "zone-boundary point k = (0.5, 0.5, −0.5)", "least_direct_gap_eV": 4.31, "sizes_of_the_largest_moments_within_atomic_spheres_μB": {"Fe": 3.44}}, "structure": {"cell": {"a": 15.365, "b": 4.978, "c": 8.818, "beta": 115.25}, "sites": [["Li", "8f", 0.1902, 0.145, 0.052], ["Fe", "4a", 0, 0, 0], ["P", "8f", 0.1032, 0.3653, 0.3155], ["O", "4e", 0, 0.5179, 0.25], ["O", "8f", 0.1016, 0.1522, 0.4393], ["O", "8f", 0.1059, 0.233, 0.1608], ["O", "8f", 0.1783, 0.4228, 0.8912]], "relaxed_in": "r²SCAN+U (U = 2.5 eV on Fe)", "starting_structure": "a calculated one from the Materials Project"}, "ground_state": {"method": "r²SCAN+U", "program": "dft", "energy_above_hull_meV_per_atom": 21, "band_gap_eV": 3.5, "magnetic_order": "antiferromagnetic"}, "notes_on_the_results": {"notes": ["The valence bands are as high at the zone-boundary point k = (0.5, 0.5, 0), to within 0.01 eV.", "The conduction bands are as low at the zone-boundary point k = (1, 0, 0), to within 0.01 eV.", "The remaining notes are on the crystal's structure and ground state.", "Another structure of this formula, one from the Materials Project in space group P2_1/c, lies 21 meV per atom below the crystal."]}, "run_times": {"this_property": ["HSE06 single point with band energies (24 atoms, 30 k-points, bands at 6 k-points, spin-polarised): 39 s on 16 vCPUs (AMD EPYC)."]}}